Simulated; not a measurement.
{"title": "Ligand's removal by a hydrogen atom, on α-cristobalite SiO₂(101) with 4.9 single silanols per nm²: first SiMe₂(NMe₂)₂ binds at O–H and loses NMe₂ as HNMe₂; and in this step an H atom takes the grafted group's NMe₂, as HNMe₂", "sort": "ligand's removal by a hydrogen atom", "process": "Steps of this sort occur in a plasma's half-cycle of atomic layer deposition. These molecules and this surface are one of many combinations that were calculated for comparison, and need not be a working process.", "equation": "O–SiMe₂(NMe₂)* + H → O–SiMe₂* + HNMe₂", "notation": "A star marks what is bound to the surface. The atoms before a grafted atom count the surface's hydrogens that its ligands have taken, and it may be bonded to more. Me is methyl and NMe₂ is dimethylamido.", "surface": "α-cristobalite SiO₂(101) with 4.9 single silanols per nm², carrying the product of O–H* + SiMe₂(NMe₂)₂ → O–SiMe₂(NMe₂)* + HNMe₂. Its Si atom is bonded to one O of the face's own", "molecules": ["SiMe₂(NMe₂)₂, bis(dimethylamino)dimethylsilane", "H, hydrogen atom", "HNMe₂, dimethylamine"], "series": [{"series": "on α-cristobalite SiO₂(101) with 4.9 single silanols per nm²: first SiMe₂L₂ binds at O–H and loses L as HL; and in this step an H atom takes the grafted group's L, as HL", "what_changes": "the ligand L", "here": "NMe₂"}, {"series": "on α-cristobalite SiO₂(101) with 4.9 single silanols per nm²: first a precursor of Si binds at O–H and loses NMe₂ as HNMe₂; and in this step an H atom takes the grafted group's NMe₂, as HNMe₂", "what_changes": "the rest of the precursor", "here": "SiMe₂(NMe₂)₂"}, {"series": "on α-cristobalite SiO₂(101) with 4.9 single silanols per nm²: first SiMe₂(NMe₂)₂ binds at O–H and loses NMe₂ as HNMe₂; and in this step an H atom takes the grafted group's L, as HL", "what_changes": "which ligand L reacts", "here": "NMe₂"}], "method": {"slab": "The slab was cut from the bulk crystal, with two sheets of tetrahedra. Its lowest layers are held at the bulk's places, and their cut bonds are capped with H. Its top was annealed with the learned potential PET-MAD-S 1.6, and r²SCAN+rVV10 then chose among several forms. The cell has r²SCAN+rVV10's own lattice constants. For this record DFT relaxed all but the 40 held atoms of the slab's 129 (Si₃₃C₄H₂₇NO₆₄), in a periodic cell of 12.86 by 12.86 Å at 99° (1.63 nm²) that is 25 Å high.", "dft": "Plane-wave PAW DFT in our DFT code, with a cutoff of 540 eV (around which the plane waves fade out), the Γ point alone, Gaussian smearing of 0.01 eV and a dipole correction. Each gas is one molecule in a box, at the same cutoff. Structures were converged on r²SCAN+rVV10's own forces, to 0.03 eV/Å unless a doubt says otherwise, by our optimiser, in which a learned potential only chooses the next point. Each energy is then a single point with a search for lower electronic states, magnetic ones included. The values in HSE06-D3(BJ), rev-vdW-DF2 and RPBE are such single points on r²SCAN+rVV10's structures, and not those methods' own minima or saddles. RPBE has no dispersion term, so can put a state that dispersion binds, as it does a large adsorbed molecule, far too high.", "search": "The radical was set down by rule at the most open site, and the path was sought in DFT from there. A wider search, with a learned potential, gave no path that DFT followed without other bonds changing. Each saddle has a negative curvature in DFT, and was followed down on both sides. Another path, or another reaction altogether, may exist.", "clusters": "A value “on a cluster” is the slab's in HSE06-D3(BJ), plus the named method's less HSE06-D3(BJ)'s on C4H14NOSi, which is cut from each structure around the reacting atoms, with H on its 1 cut bonds. A gas is its own cluster. Those runs are our DFT code's, all-electron and scalar-relativistic, with the functionals in x2c-TZVPPall with added diffuse functions, and with no counterpoise correction. CCSD(T) is on restricted Hartree–Fock orbitals, with a frozen core and frozen natural orbitals, in x2c-TZVPPall, and MP2 adds the step to x2c-QZVPPall with diffuse functions, without extrapolating. Whatever the cluster leaves out, such as most of a molecule's binding by dispersion, stays the hybrid's. As a test of the cut, the change from r²SCAN+rVV10 to HSE06-D3(BJ) in the reaction energy differs by 0.00 eV between cluster and slab, or 1% of that value.", "zero_point_terms": "They are harmonic, from the vibrations of 20 atoms at and around the reacting bonds, with all the others held. Each is for r²SCAN+rVV10's own states, and needn't suit a method whose value is between others.", "warnings": "The optimiser's points go through the program's interface for dynamics, which can warn of a trajectory's energy whenever the search jumps to an unrelated structure. A real change of electronic state at a given structure shows against its single point, and is then listed as a doubt."}, "known_errors": ["This sort of step hasn't been checked against measurements. Where 17 of our saddles' energies from the gas were set against experiments, mostly for small molecules on silicon and metals, r²SCAN+rVV10 was off by 0.38 eV on average (70% of their mean size), and too low in 16. On the same structures the error was 0.30 eV (55%) in rev-vdW-DF2, 0.28 eV (51%) in RPBE.", "On our structures, mostly of non-metals, VASP's single points repeated 133 of r²SCAN+rVV10's barriers to 0.008 eV on average (1% of their mean size), and 159 reaction energies to 0.012 eV (1%). A finer k-mesh moved such values by under 0.01 eV on average (under 1%), and by 0.17 eV at most.", "Energies are electronic ones, extrapolated to no smearing, with no zero-point, thermal or entropy terms and no spin–orbit coupling. They hold for this slab and coverage, and the slab's size wasn't varied for this case."], "doubts": ["Some of these results are doubtful; see the notes after them."], "reacting_bonds": {"site_and_mechanism": "at the ligand's N", "bonds_to_form": ["H130–N122"], "bonds_free_to_break_or_stay": ["Si112–N122"]}, "outcome": "One saddle was found on the path. The path's largest rise is from the path's start to the products apart.", "values": [{"quantity": "barrier, for a part of the step"}, {"quantity": "saddle's energy from the gas, for a part of the step"}, {"quantity": "reverse barrier, for a part of the step"}, {"quantity": "largest rise", "definition": "Each method's own largest rise from one state to a later one, between the reactants and the products, among the states that it calculated. In r²SCAN+rVV10 it's from the path's start to the products apart.", "eV": null, "withheld_because": ["The path ends before the leaving molecule has parted, so the rise out of its well on the surface is unknown."]}, {"quantity": "adsorption energy", "definition": "The energy of the path's start less that of the reactants apart. It's negative where the gas binds, before it reacts. That state is only where the aimed path led.", "eV": {"r²SCAN+rVV10": -0.1, "CCSD(T) on a cluster": -0.03, "HSE06-D3(BJ)": -0.04, "rev-vdW-DF2": -0.09, "RPBE": 0.1, "ωB97M-V on a cluster": 0.0}, "agreement": "The slab's 3 methods with dispersion agree on the sign, and span 0.06 eV. RPBE, without dispersion, has the opposite sign to r²SCAN+rVV10.", "zero_point_term_to_add_eV": {"r²SCAN+rVV10": 0.03}}, {"quantity": "reaction energy", "definition": "The energy of the products apart less that of the reactants apart. It's negative where the step releases energy. The surface after was relaxed from this path's end, and may not be in its lowest form.", "eV": {"r²SCAN+rVV10": 0.36, "CCSD(T) on a cluster": 0.49, "HSE06-D3(BJ)": 0.36, "rev-vdW-DF2": 0.22, "RPBE": -0.43, "ωB97M-V on a cluster": 0.54}, "agreement": "The slab's 3 methods with dispersion agree on the sign, and span 0.14 eV, or 39% of r²SCAN+rVV10's value. RPBE, without dispersion, has the opposite sign to r²SCAN+rVV10.", "zero_point_term_to_add_eV": {"r²SCAN+rVV10": 0.2}}, {"quantity": "reaction energy before anything leaves", "definition": "The energy of the path's end less that of the reactants apart.", "eV": null, "withheld_because": ["At the path's end what is to leave hasn't yet parted from its centre, so that state isn't the product."]}, {"quantity": "desorption energy of what leaves", "definition": "The energy of the products apart less that of the path's end. It includes the surface's relaxation afterwards, and no barrier to it was searched for.", "eV": null, "withheld_because": ["At the path's end what is to leave hasn't yet parted from its centre, so that state isn't the product."]}], "notes": ["Where two minima follow each other on the path, the saddle between them wasn't located. They can differ in conformation or in bonding.", "No rate is given, since the barrier or the vibrations that were calculated don't support one.", "CCSD(T) on a cluster gave no energy for the saddle and the path's end. A closed shell or a doublet on the cluster can't stand for the slab's spin.", "ωB97M-V on a cluster gave no energy for the saddle and the path's end. A closed shell or a doublet on the cluster can't stand for the slab's spin."], "states": {"about": "All of these are r²SCAN+rVV10's, unless a key names another method. An atom's number is its place in the cell, and a bonded neighbour is any atom within about 1.3 times the sum of the covalent radii, which at a saddle can be a mere contact. Energies count from the surface before the step, with any arriving gas far away. An imaginary wavenumber is from DFT's curvature along a direction that the optimiser's model gave, so its size is a lower limit. Atoms' moments are Hirshfeld's. A slab's gap and edges are those of the whole thin slab at its k-points, surface states and underside included, so they aren't the material's own. Where a molecule has no bound empty level, its LUMO is a state of its box. The dipole is the whole cell's, and is positive where its positive end is on top.", "in_order": [{"state": "the surface before the step", "is": "a minimum", "lengths_Å": {"Si112–N122": 1.76}, "bonded_neighbours_Å": {"Si112": "O105 1.64, N122 1.76, C113 1.85, C117 1.85", "N122": "C121 1.47, C123 1.47, Si112 1.76"}, "bader_charges_e": {"Si112": 3.11, "N122": -1.48}, "gap_eV": {"r²SCAN+rVV10": 5.12, "HSE06-D3(BJ)": 5.95}, "band_edges_from_the_vacuum_eV": {"r²SCAN+rVV10": {"highest_filled": -6.12, "lowest_empty": -1.0}, "HSE06-D3(BJ)": {"highest_filled": -6.81, "lowest_empty": -0.86}}, "dipole_e_Å": 0.48}, {"state": "the arriving gas", "is": "an atom of H", "bonded_neighbours_Å": {"H130": "none"}, "bader_charges_e": {"H130": 0.0}, "moments_muB": {"molecule": 1.0, "H130": 1.0}}, {"state": "the path's start", "is": "a minimum", "energy_eV": -0.1, "lengths_Å": {"H130–N122": 3.59, "Si112–N122": 1.76}, "bonded_neighbours_Å": {"Si112": "O105 1.64, N122 1.76, C113 1.85, C117 1.85", "N122": "C121 1.47, C123 1.47, Si112 1.76", "H130": "none"}, "bader_charges_e": {"Si112": 3.11, "N122": -1.48, "H130": 0.0}, "moments_muB": {"cell": 1.0, "H130": 0.85}, "gap_eV": {"r²SCAN+rVV10": 3.53, "HSE06-D3(BJ)": 5.35}, "dipole_e_Å": 0.47}, {"state": "intermediate 1", "is": "a minimum", "energy_eV": 0.0, "lengths_Å": {"H130–N122": 1.67, "Si112–N122": 1.76}}, {"state": "the saddle", "is": "a saddle", "energy_eV": 0.07, "lengths_Å": {"H130–N122": 1.27, "Si112–N122": 1.8}, "angles_deg": {"Si112–N122–H130": 108}, "imaginary_wavenumber_per_cm": 617, "bonded_neighbours_Å": {"Si112": "O105 1.63, N122 1.80, C113 1.85, C117 1.85", "N122": "H130 1.27, C121 1.47, C123 1.48, Si112 1.80", "H130": "N122 1.27"}, "bader_charges_e": {"Si112": 3.1, "N122": -1.37, "H130": 0.0}, "moments_muB": {"cell": 1.0, "H130": 0.28, "H102": 0.18, "N122": 0.17}, "gap_eV": {"r²SCAN+rVV10": 1.38, "HSE06-D3(BJ)": 1.69}, "dipole_e_Å": 0.66}, {"state": "the path's end", "is": "a minimum", "energy_eV": 0.05, "lengths_Å": {"H130–N122": 1.11, "Si112–N122": 1.84}, "bonded_neighbours_Å": {"Si112": "O105 1.62, N122 1.84, C113 1.84, C117 1.84", "N122": "H130 1.11, C121 1.48, C123 1.49, Si112 1.84", "H130": "N122 1.11"}, "bader_charges_e": {"Si112": 3.09, "N122": -1.36, "H130": 0.1}, "moments_muB": {"cell": 1.0, "H102": 0.2, "H130": 0.2}, "gap_eV": {"r²SCAN+rVV10": 0.89, "HSE06-D3(BJ)": 1.03}, "dipole_e_Å": 0.64}, {"state": "the surface after the step", "is": "a minimum", "bonded_neighbours_Å": {"Si112": "O105 1.64, C117 1.85, C113 1.86"}, "bader_charges_e": {"Si112": 2.33}, "moments_muB": {"cell": 1.0, "Si112": 0.56}, "gap_eV": {"r²SCAN+rVV10": 2.39, "HSE06-D3(BJ)": 2.84}, "band_edges_from_the_vacuum_eV": {"r²SCAN+rVV10": {"highest_filled": -5.06, "lowest_empty": -2.67}, "HSE06-D3(BJ)": {"highest_filled": -5.46, "lowest_empty": -2.63}}, "dipole_e_Å": 0.25}, {"state": "the leaving gas", "is": "a molecule of C₂H₇N", "lengths_Å": {"H130–N122": 1.01}, "bonded_neighbours_Å": {"N122": "H130 1.01, C121 1.45, C123 1.45", "H130": "N122 1.01"}, "bader_charges_e": {"N122": -1.03, "H130": 0.34}, "homo_lumo_gap_eV": {"r²SCAN+rVV10": 5.15, "HSE06-D3(BJ)": 5.6}}]}, "structures": {"about": "Positions in Å of the reacting groups and the atoms that hold them, with the vacuum along +z. The slab is periodic in its plane, so two bonded atoms may be printed a cell apart. The minima and saddles are r²SCAN+rVV10's.", "the path's start": "O105 4.87 11.59 14.20; Si112 4.31 11.89 15.71; C113 4.05 13.71 15.95; C117 5.53 11.16 16.90; C121 1.81 11.52 16.84; N122 2.76 11.06 15.81; C123 2.84 9.59 15.80; H124 1.71 12.60 16.80; H125 2.13 11.23 17.85; H126 0.83 11.07 16.66; H127 3.56 9.26 15.05; H128 1.86 9.17 15.54; H129 3.13 9.19 16.78; H130 -0.39 9.63 14.83", "the saddle": "O105 4.89 11.64 14.21; Si112 4.96 12.16 15.75; C113 4.37 13.91 15.90; C117 6.65 11.87 16.43; C121 3.37 11.50 17.94; N122 3.75 11.10 16.58; C123 4.07 9.66 16.51; H124 3.10 12.56 17.95; H125 4.19 11.32 18.64; H126 2.50 10.92 18.24; H127 4.34 9.39 15.49; H128 3.17 9.10 16.79; H129 4.88 9.41 17.20; H130 2.67 11.18 15.93", "the path's end": "O105 4.89 11.66 14.21; Si112 5.04 12.18 15.74; C113 4.44 13.92 15.92; C117 6.74 11.86 16.37; C121 3.62 11.48 18.04; N122 3.84 11.11 16.62; C123 4.15 9.65 16.49; H124 3.33 12.52 18.10; H125 4.53 11.30 18.61; H126 2.81 10.86 18.43; H127 4.31 9.41 15.44; H128 3.29 9.09 16.86; H129 5.04 9.42 17.07; H130 2.85 11.22 16.13"}, "notes_on_the_results": {"doubts": ["Si112–N122 is still whole at the path's end. No saddle was sought for its breaking, so the saddles given are those of other parts of the step."]}, "run_times": ["search for the lowest product with the learned potential PET-MAD and D3(BJ), 2 runs (130 to 139 atoms): 748 to 871 s each on 16 vCPUs (AMD EPYC, Intel Xeon).", "first guesses at the step's saddles with the learned potential PET-MAD and D3(BJ) (139 atoms): 473 s on 16 vCPUs (AMD EPYC).", "relaxations with a learned potential, and not DFT (129 atoms): 60 s on one shared H100.", "checks of the proposed structures with the learned potential PET-MAD and D3(BJ) (139 atoms): 62 s on 8 vCPUs (AMD EPYC).", "r²SCAN+rVV10 relaxation in our DFT code, with the learned potential PET-MAD choosing the steps, 10 runs (112 to 129 atoms): 32 to 769 s each on 16 vCPUs (AMD EPYC, Intel Xeon).", "r²SCAN+rVV10 single point in our DFT code, with a search for lower electronic states, 14 runs (112 to 130 atoms): 43 to 171 s each on 16 vCPUs (AMD EPYC, Intel Xeon).", "r²SCAN+rVV10 relaxation of a molecule in our DFT code, with the learned potential PET-MAD choosing the steps, 4 runs (1 to 27 atoms): 19 to 57 s each on 8 vCPUs (AMD EPYC, Intel Xeon).", "r²SCAN+rVV10 single point of a molecule in our DFT code, with a search for lower electronic states, 4 runs (1 to 27 atoms): 19 to 50 s each on 8 vCPUs (AMD EPYC, Intel Xeon).", "search for the step's paths with the learned potential PET-MAD and D3(BJ) (130 atoms): 2,882 s on 16 vCPUs (AMD EPYC).", "rev-vdW-DF2 single point of a molecule in our DFT code, with a search for lower electronic states, 2 runs (1 to 10 atoms): 17 to 24 s each on 8 vCPUs (AMD EPYC).", "RPBE single point of a molecule in our DFT code, with a search for lower electronic states, 2 runs (1 to 10 atoms): 10 to 15 s each on 8 vCPUs (AMD EPYC).", "HSE06-D3(BJ) single point of a molecule in our DFT code, with a search for lower electronic states, 2 runs (1 to 10 atoms): 9 to 43 s each on 8 vCPUs (AMD EPYC, Intel Xeon).", "ωB97M-V single point of a molecule in our DFT code, with a search for lower electronic states, 2 runs (1 to 10 atoms): 31 to 99 s each on 8 vCPUs (AMD EPYC, Intel Xeon).", "rev-vdW-DF2 single point in our DFT code, with a search for lower electronic states, 2 runs (120 to 129 atoms): 44 to 77 s each on 16 vCPUs (AMD EPYC).", "RPBE single point in our DFT code, with a search for lower electronic states, 2 runs (120 to 129 atoms): 42 to 43 s each on 16 vCPUs (AMD EPYC).", "HSE06-D3(BJ) single point in our DFT code, with a search for lower electronic states, 2 runs (120 to 129 atoms): 18 s each on one H200.", "ωB97M-V single point in our DFT code, with a search for lower electronic states, 2 runs (120 to 129 atoms): 28 to 31 s each on one H200.", "r²SCAN+rVV10 force constants by finite differences in our DFT code, 6 runs (120 to 130 atoms): 999 to 2,465 s each on 16 vCPUs (AMD EPYC).", "r²SCAN+rVV10 force constants by finite differences in our DFT code, 2 runs (1 to 10 atoms): 34 to 324 s each on 8 vCPUs (AMD EPYC, Intel Xeon).", "r²SCAN+rVV10 search for saddles and their ends in our DFT code, with the learned potential PET-MAD choosing the steps (130 atoms): 3,259 s on 16 vCPUs (AMD EPYC).", "rev-vdW-DF2 single points on 4 structures in our DFT code, with a search for lower electronic states (130 atoms): 380 s on 16 vCPUs (AMD EPYC).", "RPBE single points on 4 structures in our DFT code, with a search for lower electronic states (130 atoms): 184 s on 16 vCPUs (AMD EPYC).", "HSE06-D3(BJ) single points on 4 structures in our DFT code, with a search for lower electronic states (130 atoms): 89 s on one H200.", "single points of a molecule or a capped cluster in HSE06-D3(BJ), ωB97M-V, r²SCAN+rVV10, in a triple-zeta basis, in our DFT code, 5 runs (1 to 21 atoms): 3 to 28 s each on 8 vCPUs (AMD EPYC, Intel Xeon).", "CCSD(T) of a molecule or a capped cluster in a triple-zeta basis, with MP2 in a quadruple-zeta one, in our DFT code, 2 runs (20 to 21 atoms): 61 to 209 s each on 16 vCPUs (AMD EPYC).", "CCSD(T) of a molecule or a capped cluster in a triple-zeta basis, with MP2 in a quadruple-zeta one, in our DFT code, 3 runs (1 to 11 atoms): 2 to 64 s each on 8 vCPUs (AMD EPYC, Intel Xeon)."]}